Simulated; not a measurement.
{"material": "TiSe on Si(111)", "family": "metallic compounds on silicon and germanium", "design": {"semiconductor": "Si", "face": "(111)", "contact": "TiSe"}, "name": "TiSe on Si(111)", "semiconductor": "Si", "semiconductor_face": "(111)", "contact": "TiSe", "contact_structure": "relaxed from COD 1538229", "contact_space_group": "Pnma", "spin": "none, so any magnetic order is left out", "terminating_element": null, "segregated_element": null, "method": "Periodic cells of alternating semiconductor and contact, each with two interfaces and its own orientation of the contact, which takes the strain. The learned potential PET-MAD chose each cell's endings and arrangement. Our DFT code then relaxed all but the semiconductor's middle in r²SCAN (PAW, 480 eV). A barrier joins r²SCAN's Fermi level to the bulk's HSE06 band edges through the electrostatic potential in that middle, with spin–orbit coupling in the valence edge. It and the interface energy are means of the cell's two interfaces. The interface energy is against the bulk semiconductor and the strained contact, whose strain energy is the learned potential's, at the chemical potentials given, which are in the middle of any range that is left free, and against the pure element for any added atoms. That with no reservoir has each cell at the potentials that favour it least, of those that the two crystals allow. A relaxation has settled once its forces are under 0.12 eV/Å and the next step promises under 0.03 eV, or once they are under 0.35 eV/Å and two steps have gained under 0.03 eV.", "check_against_measurements": {"summary": "This method failed its comparison with measurements on such contacts. Against published barriers of 12 compound contacts on Si and Ge, half of them sputtered nitrides and most with one reading, it was 0.30 eV off (root mean square). The difference between two contacts was 0.36 eV off, which is worse than the 0.26 eV of predicting none, and had the right sign in only 7 of 18 pairs that differ by 0.2 eV or more. Three of the nitrides, including the worst miss, had an amorphous layer at the interface, which the calculation lacks, but it fails without them too. SiGe and interface energies are unchecked. So these values are this method's, and aren't known to be a real contact's.", "properties": {}}, "notes": ["every interface is clean and at 0 K; the search lets the outer 3 to 4 Å of each crystal mix, which for a reactive metal can take up most or all of the contact, as that may be only 11 Å thick", "the search is short and can miss the lowest arrangement, and the barriers have no image lowering or band bending", "the k-mesh is shifted to leave out the zone's centre, so states at a band's very edge aren't sampled; a negative barrier means that the Fermi level lies in the band, and its size is rough", "VASP supplied the band edges' small steps from the k-mesh to the true extrema, and the spin–orbit shift"], "electron_barrier_eV": 0.58, "hole_barrier_eV": 0.54, "hse06_band_gap_eV": 1.12, "interface_energy_J_per_m2": 1.12, "interface_energy_with_no_reservoir_J_per_m2": 1.81, "values_are": "means over the cells", "cells_without_a_result": 0, "barrier_standard_error_eV": 0.07, "barrier_standard_error_is": "from the 0.14 eV by which such a contact's cells usually scatter", "chemical_potentials_against_the_elements_eV": {"Si": 0.0, "Ti": -1.27, "Se": -1.27}, "cells": [{"contact_face": "(201)", "contact_strains_percent": [-4.2, -4.2], "area_angstrom2": 89.7, "formula": "Se36Si112Ti29", "electron_barrier_eV": 0.55, "hole_barrier_eV": 0.57, "interface_energy_J_per_m2": 1.06, "rough_electron_barriers_at_the_semiconductors_upper_and_lower_faces_from_the_field_in_its_middle_eV": [0.45, 0.66], "k_mesh": [4, 2, 1], "largest_force_eV_per_angstrom": 0.086, "relaxation_settled": true, "thickest_mixed_layer_angstrom": 0.0, "contact_atoms": 65, "contact_atoms_over_3.6_angstrom_from_the_semiconductors": 48, "structure_from_the_learned_potential": {"lattice_angstrom": [[0.0, 6.662, 0.0], [-13.463, -3.331, 0.0], [-2.846, -3.676, 38.407]], "species": ["Se", "Se", "Se", "Se", "Ti", "Ti", "Se", "Ti", "Ti", "Se", "Se", "Se", "Ti", "Ti", "Ti", "Se", "Se", "Se", "Se", "Si", "Si", "Si", "Si", "Si", "Si", "Si", "Si", "Si", "Si", "Si", "Si", "Si", "Si", "Si", "Si", "Si", "Si", "Si", "Si", "Si", "Si", "Si", "Si", "Si", "Si", "Si", "Si", "Si", "Si", "Si", "Si", "Si", "Si", "Si", "Si", "Si", "Si", "Si", "Si", "Si", "Si", "Si", "Si", "Si", "Si", "Si", "Si", "Si", "Si", "Si", "Si", "Si", "Si", "Si", "Si", "Si", "Si", "Si", "Si", "Si", "Si", "Si", "Si", "Si", "Si", "Si", "Si", "Si", "Si", "Si", "Si", "Si", "Si", "Si", "Si", "Si", "Si", "Si", "Si", "Si", "Si", "Si", "Si", "Si", "Si", "Si", "Si", "Si", "Si", "Si", "Si", "Si", "Si", "Si", "Si", "Si", "Si", "Si", "Si", "Si", "Si", "Si", "Si", "Si", "Si", "Si", "Si", "Si", "Si", "Si", "Si", "Se", "Se", "Se", "Se", "Ti", "Se", "Ti", "Se", "Se", "Ti", "Ti", "Se", "Ti", "Ti", "Se", "Se", "Se", "Se", "Ti", "Ti", "Ti", "Ti", "Se", "Se", "Se", "Se", "Ti", "Ti", "Ti", "Ti", "Se", "Se", "Se", "Se", "Ti", "Ti", "Ti", "Ti", "Se", "Se", "Se", "Se", "Ti", "Ti", "Ti", "Ti"], "cartesian_positions_angstrom": [[-1.876, -0.487, -16.517], [-1.854, 2.823, -16.561], [-7.618, 1.091, -16.121], [-7.684, 4.477, -15.964], [-3.616, 4.448, -15.628], [-3.65, 1.303, -15.64], [-12.572, 1.066, -15.276], [-10.024, 1.064, -15.355], [-10.171, -2.346, -15.376], [-12.692, -2.267, -15.153], [-5.026, -0.483, -14.635], [-5.214, 2.878, -14.476], [-7.8, 2.643, -14.169], [-0.852, 2.791, -14.157], [-7.438, -0.347, -13.975], [-10.278, 2.652, -13.524], [-1.991, 4.859, -13.534], [-9.904, -0.708, -13.508], [-2.616, 1.358, -13.294], [-7.639, 2.166, -11.577], [-5.949, -1.115, -11.628], [-13.472, -1.006, -11.64], [-3.717, 2.153, -11.299], [-11.425, 2.304, -11.327], [-1.992, 5.461, -11.273], [-9.642, -1.06, -11.166], [-5.747, 3.328, -10.773], [-0.007, 0.086, -10.773], [-3.988, -0.087, -10.637], [-11.616, 0.05, -10.608], [-7.674, 0.041, -10.552], [-9.477, 3.322, -10.541], [-1.831, 3.27, -10.464], [-5.747, 3.321, -8.348], [-13.455, 3.347, -8.346], [-3.88, -0.044, -8.264], [-11.558, 0.029, -8.241], [-7.694, 0.017, -8.204], [-9.581, 3.362, -8.2], [-1.911, 3.309, -8.151], [-11.543, -2.207, -7.476], [-1.932, 1.069, -7.472], [-5.763, 1.125, -7.466], [-7.643, 4.448, -7.458], [-3.86, 4.415, -7.454], [-9.624, 1.126, -7.452], [0.0, 4.476, -7.453], [-7.693, 4.442, -5.104], [-3.846, 4.442, -5.104], [-5.77, 1.11, -5.104], [0.0, 4.442, -5.104], [-1.923, 1.11, -5.104], [-9.616, 1.11, -5.104], [-11.539, -2.221, -5.104], [-5.77, -1.11, -4.318], [-1.923, 5.552, -4.318], [-3.846, 2.221, -4.318], [-11.539, 2.221, -4.318], [0.0, 2.221, -4.318], [-7.693, 2.221, -4.318], [-9.616, -1.11, -4.318], [-5.77, -1.11, -1.963], [-1.923, 5.552, -1.963], [-3.846, 2.221, -1.963], [-11.539, 2.221, -1.963], [0.0, 2.221, -1.963], [-7.693, 2.221, -1.963], [-9.616, -1.11, -1.963], [-3.846, 0.0, -1.178], [0.0, 6.662, -1.178], [-1.923, 3.331, -1.178], [-9.616, 3.331, -1.178], [-11.539, 0.0, -1.178], [-5.77, 3.331, -1.178], [-7.693, 0.0, -1.178], [-3.846, 0.0, 1.178], [0.0, 6.662, 1.178], [-1.923, 3.331, 1.178], [-9.616, 3.331, 1.178], [-11.539, 0.0, 1.178], [-5.77, 3.331, 1.178], [-7.693, 0.0, 1.178], [-1.923, 1.11, 1.963], [-11.539, -2.221, 1.963], [0.0, 4.442, 1.963], [-7.693, 4.442, 1.963], [-9.616, 1.11, 1.963], [-3.846, 4.442, 1.963], [-5.77, 1.11, 1.963], [-1.923, 1.11, 4.318], [-11.539, -2.221, 4.318], [0.0, 4.442, 4.318], [-7.693, 4.442, 4.318], [-9.616, 1.11, 4.318], [-3.846, 4.442, 4.318], [-5.77, 1.11, 4.318], [0.0, 2.221, 5.104], [-9.616, -1.11, 5.104], [-11.539, 2.221, 5.104], [-5.77, -1.11, 5.104], [-7.693, 2.221, 5.104], [-1.923, 5.552, 5.104], [-3.846, 2.221, 5.104], [-9.631, -1.129, 7.452], [-5.747, -1.074, 7.442], [-7.695, 2.264, 7.446], [-11.53, 2.21, 7.469], [-0.012, 2.214, 7.479], [-1.962, 5.521, 7.478], [-3.831, 2.191, 7.476], [-7.704, 0.028, 8.116], [-0.023, 6.627, 8.195], [-5.737, 3.369, 8.172], [-11.534, -0.014, 8.264], [-1.94, 3.306, 8.317], [-9.619, 3.329, 8.324], [-3.855, -0.012, 8.371], [-7.763, 0.071, 10.418], [-0.08, 6.609, 10.528], [-5.693, 3.389, 10.509], [-11.455, -0.024, 10.636], [-1.932, 3.229, 10.715], [-9.582, 3.255, 10.741], [-3.838, -0.011, 10.817], [-11.604, -2.29, 11.252], [-7.62, 4.547, 11.209], [-13.422, 1.042, 11.304], [-5.866, 1.181, 11.238], [-9.559, 1.031, 11.601], [-3.832, 4.388, 11.569], [-1.878, 1.029, 11.636], [-6.77, 2.122, 13.211], [-7.339, -1.358, 13.401], [-12.471, -2.446, 13.505], [-13.565, 0.927, 13.656], [-8.554, 0.67, 14.048], [-4.093, 4.062, 14.15], [-1.391, 0.76, 14.27], [-4.009, 0.677, 14.421], [-10.09, 2.432, 15.09], [-12.606, 2.53, 15.368], [-12.705, -0.84, 15.358], [-10.185, -0.894, 15.215], [-5.518, 2.407, 15.436], [-5.573, -1.048, 15.421], [-1.609, 2.46, 16.188], [-1.567, 5.761, 16.233], [-7.319, 0.72, 16.366], [-7.379, 4.029, 16.377], [-3.426, 4.128, 16.677], [-3.334, 0.762, 16.838], [-9.747, 4.062, 17.04], [-9.736, 0.774, 17.068], [-12.33, -2.534, 17.365], [-12.338, 0.799, 17.389], [-4.875, 2.448, 17.945], [-4.897, -0.894, 17.96], [-7.437, 2.418, 18.318], [-7.462, -0.949, 18.298], [-13.825, 2.472, 18.583], [-13.84, -0.909, 18.564], [-9.865, 2.416, 19.024], [-9.869, -0.917, 19.027], [-2.19, 4.096, 19.258], [-2.186, 0.771, 19.342], [-11.604, 0.744, 19.895], [-11.646, -2.603, 19.848], [-4.641, 4.088, 19.926], [-4.616, 0.855, 19.945], [-7.233, 4.106, 20.309], [-7.182, 0.759, 20.285], [-13.167, -0.944, 21.021], [-13.152, 2.38, 21.045], [-2.328, 2.462, 21.285], [-2.278, 5.702, 21.266], [-8.773, 2.371, 21.428], [-8.765, -0.82, 21.483]]}, "structure_relaxed_in_r2scan": {"lattice_angstrom": [[0.0, 6.662, 0.0], [-13.463, -3.331, 0.0], [-2.802, -3.702, 38.449]], "species": ["Se", "Se", "Se", "Se", "Ti", "Ti", "Se", "Ti", "Ti", "Se", "Se", "Se", "Ti", "Ti", "Ti", "Se", "Se", "Se", "Se", "Si", "Si", "Si", "Si", "Si", "Si", "Si", "Si", "Si", "Si", "Si", "Si", "Si", "Si", "Si", "Si", "Si", "Si", "Si", "Si", "Si", "Si", "Si", "Si", "Si", "Si", "Si", "Si", "Si", "Si", "Si", "Si", "Si", "Si", "Si", "Si", "Si", "Si", "Si", "Si", "Si", "Si", "Si", "Si", "Si", "Si", "Si", "Si", "Si", "Si", "Si", "Si", "Si", "Si", "Si", "Si", "Si", "Si", "Si", "Si", "Si", "Si", "Si", "Si", "Si", "Si", "Si", "Si", "Si", "Si", "Si", "Si", "Si", "Si", "Si", "Si", "Si", "Si", "Si", "Si", "Si", "Si", "Si", "Si", "Si", "Si", "Si", "Si", "Si", "Si", "Si", "Si", "Si", "Si", "Si", "Si", "Si", "Si", "Si", "Si", "Si", "Si", "Si", "Si", "Si", "Si", "Si", "Si", "Si", "Si", "Si", "Si", "Se", "Se", "Se", "Se", "Ti", "Se", "Ti", "Se", "Se", "Ti", "Ti", "Se", "Ti", "Ti", "Se", "Se", "Se", "Se", "Ti", "Ti", "Ti", "Ti", "Se", "Se", "Se", "Se", "Ti", "Ti", "Ti", "Ti", "Se", "Se", "Se", "Se", "Ti", "Ti", "Ti", "Ti", "Se", "Se", "Se", "Se", "Ti", "Ti", "Ti", "Ti"], "cartesian_positions_angstrom": [[-1.888, -0.478, -16.534], [-1.869, 2.827, -16.565], [-7.604, 1.13, -16.219], [-7.669, 4.484, -16.047], [-3.661, 4.478, -15.709], [-3.647, 1.28, -15.68], [-12.562, 1.083, -15.303], [-9.972, 1.06, -15.353], [-10.1, -2.335, -15.354], [-12.669, -2.248, -15.177], [-5.031, -0.465, -14.611], [-5.205, 2.871, -14.495], [-7.825, 2.62, -14.194], [-0.798, 2.814, -14.147], [-7.489, -0.314, -14.15], [-10.289, 2.646, -13.511], [-2.011, 4.853, -13.529], [-9.837, -0.718, -13.447], [-2.587, 1.373, -13.288], [-7.657, 2.157, -11.565], [-5.983, -1.139, -11.615], [-13.481, -1.014, -11.612], [-3.726, 2.139, -11.295], [-11.435, 2.295, -11.29], [-2.0, 5.454, -11.271], [-9.664, -1.063, -11.102], [-5.762, 3.314, -10.774], [-0.016, 0.078, -10.774], [-4.011, -0.107, -10.651], [-11.634, 0.038, -10.579], [-7.686, 0.032, -10.53], [-9.485, 3.313, -10.519], [-1.845, 3.263, -10.461], [-5.737, 3.317, -8.352], [-13.457, 3.342, -8.345], [-3.879, -0.039, -8.274], [-11.565, 0.038, -8.22], [-7.695, 0.021, -8.193], [-9.584, 3.362, -8.183], [-1.916, 3.312, -8.15], [-11.551, -2.208, -7.477], [-1.931, 1.067, -7.475], [-5.761, 1.124, -7.463], [-7.639, 4.443, -7.462], [-3.86, 4.42, -7.457], [-9.624, 1.124, -7.444], [-0.007, 4.475, -7.448], [-7.693, 4.442, -5.104], [-3.846, 4.442, -5.104], [-5.77, 1.11, -5.104], [0.0, 4.442, -5.104], [-1.923, 1.11, -5.104], [-9.616, 1.11, -5.104], [-11.539, -2.221, -5.104], [-5.77, -1.11, -4.318], [-1.923, 5.552, -4.318], [-3.846, 2.221, -4.318], [-11.539, 2.221, -4.318], [0.0, 2.221, -4.318], [-7.693, 2.221, -4.318], [-9.616, -1.11, -4.318], [-5.77, -1.11, -1.963], [-1.923, 5.552, -1.963], [-3.846, 2.221, -1.963], [-11.539, 2.221, -1.963], [0.0, 2.221, -1.963], [-7.693, 2.221, -1.963], [-9.616, -1.11, -1.963], [-3.846, 0.0, -1.178], [0.0, 6.662, -1.178], [-1.923, 3.331, -1.178], [-9.616, 3.331, -1.178], [-11.539, 0.0, -1.178], [-5.77, 3.331, -1.178], [-7.693, 0.0, -1.178], [-3.846, 0.0, 1.178], [0.0, 6.662, 1.178], [-1.923, 3.331, 1.178], [-9.616, 3.331, 1.178], [-11.539, 0.0, 1.178], [-5.77, 3.331, 1.178], [-7.693, 0.0, 1.178], [-1.923, 1.11, 1.963], [-11.539, -2.221, 1.963], [0.0, 4.442, 1.963], [-7.693, 4.442, 1.963], [-9.616, 1.11, 1.963], [-3.846, 4.442, 1.963], [-5.77, 1.11, 1.963], [-1.923, 1.11, 4.318], [-11.539, -2.221, 4.318], [0.0, 4.442, 4.318], [-7.693, 4.442, 4.318], [-9.616, 1.11, 4.318], [-3.846, 4.442, 4.318], [-5.77, 1.11, 4.318], [0.0, 2.221, 5.104], [-9.616, -1.11, 5.104], [-11.539, 2.221, 5.104], [-5.77, -1.11, 5.104], [-7.693, 2.221, 5.104], [-1.923, 5.552, 5.104], [-3.846, 2.221, 5.104], [-9.636, -1.126, 7.449], [-5.758, -1.074, 7.442], [-7.707, 2.267, 7.447], [-11.532, 2.216, 7.468], [-0.02, 2.219, 7.477], [-1.974, 5.53, 7.479], [-3.838, 2.194, 7.475], [-7.713, 0.028, 8.116], [-0.03, 6.626, 8.187], [-5.747, 3.366, 8.168], [-11.541, -0.013, 8.249], [-1.948, 3.314, 8.313], [-9.625, 3.336, 8.328], [-3.871, -0.01, 8.367], [-7.775, 0.064, 10.415], [-0.092, 6.62, 10.517], [-5.723, 3.382, 10.504], [-11.474, -0.019, 10.614], [-1.938, 3.232, 10.712], [-9.599, 3.26, 10.744], [-3.848, 0.006, 10.81], [-11.617, -2.286, 11.242], [-7.637, 4.542, 11.22], [-13.433, 1.048, 11.288], [-5.89, 1.176, 11.251], [-9.582, 1.032, 11.571], [-3.847, 4.395, 11.53], [-1.886, 1.033, 11.622], [-6.809, 2.114, 13.215], [-7.266, -1.306, 13.367], [-12.498, -2.447, 13.478], [-13.479, 0.904, 13.634], [-8.638, 0.655, 14.029], [-4.058, 4.058, 14.114], [-1.409, 0.762, 14.254], [-4.004, 0.682, 14.353], [-10.078, 2.445, 15.062], [-12.629, 2.546, 15.337], [-12.702, -0.853, 15.336], [-10.169, -0.925, 15.201], [-5.488, 2.428, 15.445], [-5.527, -1.035, 15.438], [-1.584, 2.447, 16.176], [-1.569, 5.752, 16.211], [-7.306, 0.724, 16.34], [-7.348, 4.033, 16.347], [-3.415, 4.092, 16.66], [-3.361, 0.761, 16.773], [-9.696, 4.045, 17.05], [-9.706, 0.792, 17.043], [-12.305, -2.548, 17.368], [-12.316, 0.792, 17.357], [-4.875, 2.43, 17.971], [-4.88, -0.903, 17.968], [-7.464, 2.427, 18.28], [-7.461, -0.959, 18.282], [-13.786, 2.445, 18.597], [-13.788, -0.916, 18.585], [-9.849, 2.408, 19.049], [-9.846, -0.913, 19.05], [-2.158, 4.086, 19.257], [-2.153, 0.76, 19.302], [-11.632, 0.74, 19.853], [-11.668, -2.599, 19.822], [-4.564, 4.084, 19.964], [-4.552, 0.817, 19.962], [-7.175, 4.096, 20.296], [-7.138, 0.763, 20.259], [-13.153, -0.942, 21.047], [-13.137, 2.37, 21.074], [-2.318, 2.445, 21.287], [-2.293, 5.698, 21.276], [-8.676, 2.36, 21.48], [-8.65, -0.815, 21.52]]}}, {"contact_face": "(110)", "contact_strains_percent": [6.8, 4.9], "area_angstrom2": 51.3, "formula": "Se18Si64Ti15", "electron_barrier_eV": 0.68, "hole_barrier_eV": 0.44, "interface_energy_J_per_m2": 0.89, "rough_electron_barriers_at_the_semiconductors_upper_and_lower_faces_from_the_field_in_its_middle_eV": [0.61, 0.76], "k_mesh": [4, 4, 1], "largest_force_eV_per_angstrom": 0.118, "relaxation_settled": true, "thickest_mixed_layer_angstrom": 0.0, "contact_atoms": 33, "contact_atoms_over_3.6_angstrom_from_the_semiconductors": 24, "structure_from_the_learned_potential": {"lattice_angstrom": [[0.0, 6.662, 0.0], [-7.693, 0.0, 0.0], [-0.305, 1.85, 38.87]], "species": ["Se", "Se", "Ti", "Se", "Se", "Ti", "Ti", "Se", "Se", "Si", "Si", "Si", "Si", "Si", "Si", "Si", "Si", "Si", "Si", "Si", "Si", "Si", "Si", "Si", "Si", "Si", "Si", "Si", "Si", "Si", "Si", "Si", "Si", "Si", "Si", "Si", "Si", "Si", "Si", "Si", "Si", "Si", "Si", "Si", "Si", "Si", "Si", "Si", "Si", "Si", "Si", "Si", "Si", "Si", "Si", "Si", "Si", "Si", "Si", "Si", "Si", "Si", "Si", "Si", "Si", "Si", "Si", "Si", "Si", "Si", "Si", "Si", "Si", "Ti", "Se", "Se", "Ti", "Se", "Se", "Ti", "Ti", "Se", "Se", "Ti", "Ti", "Se", "Se", "Ti", "Ti", "Se", "Se", "Ti", "Ti", "Se", "Se", "Ti", "Ti"], "cartesian_positions_angstrom": [[-1.749, 0.855, -16.509], [-5.756, 1.901, -16.277], [-3.365, 2.701, -15.739], [-4.29, 5.097, -14.957], [-1.031, 4.213, -14.961], [-2.142, 6.393, -14.245], [-5.522, 0.38, -14.173], [-0.067, 1.372, -13.543], [-3.6, 1.746, -13.404], [-5.769, 5.726, -11.638], [-1.94, 5.653, -11.579], [-0.002, 2.124, -11.316], [-3.814, 2.216, -11.116], [-5.789, 3.456, -10.764], [-1.873, 3.441, -10.665], [-7.696, 6.584, -10.541], [-3.853, 6.6, -10.525], [-5.771, 3.354, -8.338], [-1.898, 3.348, -8.278], [-7.69, 6.647, -8.21], [-3.846, 6.65, -8.194], [-5.771, 1.13, -7.473], [-3.843, 4.425, -7.465], [-1.917, 1.119, -7.461], [-7.676, 4.436, -7.451], [-5.77, 1.11, -5.104], [0.0, 4.442, -5.104], [-1.923, 1.11, -5.104], [-3.846, 4.442, -5.104], [-3.846, 2.221, -4.318], [-5.77, 5.552, -4.318], [0.0, 2.221, -4.318], [-1.923, 5.552, -4.318], [-3.846, 2.221, -1.963], [-5.77, 5.552, -1.963], [0.0, 2.221, -1.963], [-1.923, 5.552, -1.963], [-1.923, 3.331, -1.178], [-3.846, 6.662, -1.178], [-5.77, 3.331, -1.178], [0.0, 6.662, -1.178], [-1.923, 3.331, 1.178], [-3.846, 6.662, 1.178], [-5.77, 3.331, 1.178], [0.0, 6.662, 1.178], [0.0, 4.442, 1.963], [-1.923, 1.11, 1.963], [-3.846, 4.442, 1.963], [-5.77, 1.11, 1.963], [0.0, 4.442, 4.318], [-1.923, 1.11, 4.318], [-3.846, 4.442, 4.318], [-5.77, 1.11, 4.318], [-5.77, 5.552, 5.104], [0.0, 2.221, 5.104], [-1.923, 5.552, 5.104], [-3.846, 2.221, 5.104], [-5.748, 5.536, 7.451], [-0.018, 2.248, 7.449], [-1.937, 5.549, 7.461], [-3.86, 2.217, 7.484], [-7.678, 0.009, 8.158], [-5.797, 3.327, 8.271], [-1.935, 3.339, 8.278], [-3.85, 6.651, 8.288], [-7.668, 0.016, 10.468], [-5.878, 3.313, 10.632], [-1.906, 3.338, 10.644], [-3.845, 6.62, 10.667], [-3.912, 4.349, 11.355], [-1.912, 1.09, 11.414], [-5.747, 1.084, 11.502], [-0.041, 4.52, 11.58], [-0.154, 0.174, 13.015], [-7.575, 2.584, 13.63], [-4.014, 3.718, 13.609], [-5.33, 1.448, 14.157], [-2.832, 0.452, 14.787], [-6.63, 6.036, 15.098], [-4.049, 5.155, 15.764], [-0.168, 1.83, 15.929], [-5.484, 2.647, 16.474], [-1.92, 3.705, 16.526], [-7.102, 4.464, 17.267], [-3.214, 1.136, 17.272], [-0.815, 0.354, 17.94], [-4.907, 5.943, 18.037], [-2.461, 5.164, 18.641], [-6.275, 1.857, 18.818], [-3.819, 2.6, 19.431], [-0.221, 3.719, 19.57], [-5.467, 4.469, 20.22], [-1.587, 1.114, 20.252], [-6.761, 0.386, 20.967], [-3.261, 5.958, 20.977], [-0.874, 5.282, 21.605], [-4.522, 1.851, 21.804]]}, "structure_relaxed_in_r2scan": {"lattice_angstrom": [[0.0, 6.662, 0.0], [-7.693, 0.0, 0.0], [-0.26, 1.869, 38.856]], "species": ["Se", "Se", "Ti", "Se", "Se", "Ti", "Ti", "Se", "Se", "Si", "Si", "Si", "Si", "Si", "Si", "Si", "Si", "Si", "Si", "Si", "Si", "Si", "Si", "Si", "Si", "Si", "Si", "Si", "Si", "Si", "Si", "Si", "Si", "Si", "Si", "Si", "Si", "Si", "Si", "Si", "Si", "Si", "Si", "Si", "Si", "Si", "Si", "Si", "Si", "Si", "Si", "Si", "Si", "Si", "Si", "Si", "Si", "Si", "Si", "Si", "Si", "Si", "Si", "Si", "Si", "Si", "Si", "Si", "Si", "Si", "Si", "Si", "Si", "Ti", "Se", "Se", "Ti", "Se", "Se", "Ti", "Ti", "Se", "Se", "Ti", "Ti", "Se", "Se", "Ti", "Ti", "Se", "Se", "Ti", "Ti", "Se", "Se", "Ti", "Ti"], "cartesian_positions_angstrom": [[-1.773, 0.875, -16.48], [-5.797, 1.896, -16.232], [-3.41, 2.704, -15.737], [-4.34, 5.116, -14.909], [-1.103, 4.156, -14.897], [-2.111, 6.306, -14.225], [-5.526, 0.408, -14.118], [-0.097, 1.362, -13.534], [-3.59, 1.73, -13.4], [-5.769, 5.75, -11.628], [-1.932, 5.685, -11.562], [-0.002, 2.136, -11.288], [-3.818, 2.238, -11.098], [-5.791, 3.479, -10.772], [-1.874, 3.462, -10.669], [-7.689, 6.6, -10.524], [-3.854, 6.619, -10.518], [-5.771, 3.352, -8.34], [-1.895, 3.351, -8.28], [-7.688, 6.643, -8.198], [-3.842, 6.652, -8.192], [-5.769, 1.13, -7.473], [-3.843, 4.422, -7.469], [-1.914, 1.121, -7.462], [-7.673, 4.429, -7.448], [-5.77, 1.11, -5.104], [0.0, 4.442, -5.104], [-1.923, 1.11, -5.104], [-3.846, 4.442, -5.104], [-3.846, 2.221, -4.318], [-5.77, 5.552, -4.318], [0.0, 2.221, -4.318], [-1.923, 5.552, -4.318], [-3.846, 2.221, -1.963], [-5.77, 5.552, -1.963], [0.0, 2.221, -1.963], [-1.923, 5.552, -1.963], [-1.923, 3.331, -1.178], [-3.846, 6.662, -1.178], [-5.77, 3.331, -1.178], [0.0, 6.662, -1.178], [-1.923, 3.331, 1.178], [-3.846, 6.662, 1.178], [-5.77, 3.331, 1.178], [0.0, 6.662, 1.178], [0.0, 4.442, 1.963], [-1.923, 1.11, 1.963], [-3.846, 4.442, 1.963], [-5.77, 1.11, 1.963], [0.0, 4.442, 4.318], [-1.923, 1.11, 4.318], [-3.846, 4.442, 4.318], [-5.77, 1.11, 4.318], [-5.77, 5.552, 5.104], [0.0, 2.221, 5.104], [-1.923, 5.552, 5.104], [-3.846, 2.221, 5.104], [-5.745, 5.535, 7.454], [-0.014, 2.242, 7.447], [-1.938, 5.539, 7.465], [-3.855, 2.21, 7.484], [-7.68, 0.001, 8.151], [-5.791, 3.32, 8.259], [-1.931, 3.326, 8.273], [-3.846, 6.645, 8.293], [-7.621, 0.039, 10.468], [-5.857, 3.34, 10.614], [-1.887, 3.341, 10.636], [-3.816, 6.636, 10.675], [-3.891, 4.361, 11.36], [-1.876, 1.097, 11.417], [-5.71, 1.123, 11.506], [-0.022, 4.518, 11.54], [-0.116, 0.149, 12.999], [-7.61, 2.57, 13.647], [-4.035, 3.722, 13.61], [-5.353, 1.429, 14.138], [-2.82, 0.452, 14.811], [-6.636, 6.043, 15.116], [-4.064, 5.175, 15.781], [-0.221, 1.814, 15.931], [-5.53, 2.62, 16.484], [-1.918, 3.74, 16.539], [-7.144, 4.43, 17.274], [-3.275, 1.066, 17.269], [-0.84, 0.368, 17.953], [-4.944, 5.929, 18.069], [-2.484, 5.178, 18.66], [-6.317, 1.877, 18.808], [-3.823, 2.598, 19.428], [-0.209, 3.741, 19.602], [-5.411, 4.455, 20.29], [-1.56, 1.1, 20.284], [-6.791, 0.398, 20.993], [-3.256, 5.991, 20.999], [-0.862, 5.291, 21.585], [-4.484, 1.899, 21.831]]}}, {"contact_face": "(001)", "contact_strains_percent": [4.2, -4.2], "area_angstrom2": 89.7, "formula": "Se36Si112Ti30", "electron_barrier_eV": 0.52, "hole_barrier_eV": 0.6, "interface_energy_J_per_m2": 1.48, "rough_electron_barriers_at_the_semiconductors_upper_and_lower_faces_from_the_field_in_its_middle_eV": [0.67, 0.36], "k_mesh": [4, 2, 1], "largest_force_eV_per_angstrom": 0.116, "relaxation_settled": true, "thickest_mixed_layer_angstrom": 0.0, "contact_atoms": 66, "contact_atoms_over_3.6_angstrom_from_the_semiconductors": 44, "structure_from_the_learned_potential": {"lattice_angstrom": [[0.0, 6.662, 0.0], [-13.463, -3.331, 0.0], [-0.773, -0.098, 39.238]], "species": ["Se", "Se", "Se", "Se", "Se", "Se", "Se", "Se", "Se", "Se", "Se", "Se", "Ti", "Ti", "Ti", "Ti", "Ti", "Ti", "Si", "Si", "Si", "Si", "Si", "Si", "Si", "Si", "Si", "Si", "Si", "Si", "Si", "Si", "Si", "Si", "Si", "Si", "Si", "Si", "Si", "Si", "Si", "Si", "Si", "Si", "Si", "Si", "Si", "Si", "Si", "Si", "Si", "Si", "Si", "Si", "Si", "Si", "Si", "Si", "Si", "Si", "Si", "Si", "Si", "Si", "Si", "Si", "Si", "Si", "Si", "Si", "Si", "Si", "Si", "Si", "Si", "Si", "Si", "Si", "Si", "Si", "Si", "Si", "Si", "Si", "Si", "Si", "Si", "Si", "Si", "Si", "Si", "Si", "Si", "Si", "Si", "Si", "Si", "Si", "Si", "Si", "Si", "Si", "Si", "Si", "Si", "Si", "Si", "Si", "Si", "Si", "Si", "Si", "Si", "Si", "Si", "Si", "Si", "Si", "Si", "Si", "Si", "Si", "Si", "Si", "Si", "Si", "Si", "Si", "Si", "Si", "Se", "Se", "Se", "Se", "Ti", "Ti", "Se", "Se", "Se", "Se", "Ti", "Ti", "Ti", "Ti", "Ti", "Ti", "Se", "Se", "Se", "Se", "Se", "Se", "Se", "Se", "Ti", "Ti", "Ti", "Ti", "Ti", "Ti", "Ti", "Ti", "Se", "Se", "Se", "Se", "Se", "Se", "Se", "Se", "Ti", "Ti", "Ti", "Ti", "Ti", "Ti", "Ti", "Ti"], "cartesian_positions_angstrom": [[-0.817, 0.039, -17.16], [-0.778, 3.408, -17.195], [-7.456, 0.031, -17.177], [-7.433, 3.413, -17.204], [-0.727, 1.727, -14.417], [-10.738, 1.718, -14.495], [-7.412, 1.737, -14.415], [-4.07, 1.727, -14.425], [-0.615, 5.068, -14.381], [-10.84, -1.584, -14.504], [-7.436, -1.59, -14.3], [-4.044, 5.08, -14.295], [-12.453, 3.423, -13.528], [-12.429, 0.076, -13.503], [-5.752, 0.097, -13.451], [-5.748, 3.363, -13.3], [-2.309, 3.43, -13.242], [-9.181, 3.44, -13.28], [-11.514, 2.222, -11.433], [0.008, 2.224, -11.437], [-1.984, 5.448, -11.482], [-9.546, -1.211, -11.5], [-3.894, 2.277, -11.389], [-7.636, 2.282, -11.396], [-5.763, -1.202, -11.275], [-11.466, -0.054, -10.686], [-0.05, 6.605, -10.702], [-7.697, -0.003, -10.683], [-3.831, -0.006, -10.67], [-9.589, 3.316, -10.516], [-1.93, 3.306, -10.514], [-5.763, 3.314, -10.426], [-11.522, 0.006, -8.301], [-13.464, 3.337, -8.312], [-7.685, 0.021, -8.3], [-3.844, 0.02, -8.29], [-1.916, 3.318, -8.188], [-9.609, 3.321, -8.189], [-5.765, 3.337, -8.121], [-11.55, -2.212, -7.484], [-13.44, 1.122, -7.485], [-9.607, 1.092, -7.463], [-1.917, 1.088, -7.462], [-5.765, 1.094, -7.453], [-3.83, 4.472, -7.452], [-7.698, 4.476, -7.453], [-7.693, 4.442, -5.104], [-3.846, 4.442, -5.104], [-5.77, 1.11, -5.104], [0.0, 4.442, -5.104], [-1.923, 1.11, -5.104], [-9.616, 1.11, -5.104], [-11.539, -2.221, -5.104], [-5.77, -1.11, -4.318], [-1.923, 5.552, -4.318], [-3.846, 2.221, -4.318], [-11.539, 2.221, -4.318], [0.0, 2.221, -4.318], [-7.693, 2.221, -4.318], [-9.616, -1.11, -4.318], [-5.77, -1.11, -1.963], [-1.923, 5.552, -1.963], [-3.846, 2.221, -1.963], [-11.539, 2.221, -1.963], [0.0, 2.221, -1.963], [-7.693, 2.221, -1.963], [-9.616, -1.11, -1.963], [-3.846, 0.0, -1.178], [0.0, 6.662, -1.178], [-1.923, 3.331, -1.178], [-9.616, 3.331, -1.178], [-11.539, 0.0, -1.178], [-5.77, 3.331, -1.178], [-7.693, 0.0, -1.178], [-3.846, 0.0, 1.178], [0.0, 6.662, 1.178], [-1.923, 3.331, 1.178], [-9.616, 3.331, 1.178], [-11.539, 0.0, 1.178], [-5.77, 3.331, 1.178], [-7.693, 0.0, 1.178], [-1.923, 1.11, 1.963], [-11.539, -2.221, 1.963], [0.0, 4.442, 1.963], [-7.693, 4.442, 1.963], [-9.616, 1.11, 1.963], [-3.846, 4.442, 1.963], [-5.77, 1.11, 1.963], [-1.923, 1.11, 4.318], [-11.539, -2.221, 4.318], [0.0, 4.442, 4.318], [-7.693, 4.442, 4.318], [-9.616, 1.11, 4.318], [-3.846, 4.442, 4.318], [-5.77, 1.11, 4.318], [0.0, 2.221, 5.104], [-9.616, -1.11, 5.104], [-11.539, 2.221, 5.104], [-5.77, -1.11, 5.104], [-7.693, 2.221, 5.104], [-1.923, 5.552, 5.104], [-3.846, 2.221, 5.104], [-13.456, -1.098, 7.457], [-7.712, 2.235, 7.453], [-1.956, 5.571, 7.46], [-5.753, -1.096, 7.461], [-11.528, 2.184, 7.466], [-3.855, 2.216, 7.47], [-9.638, -1.141, 7.472], [-13.46, 3.324, 8.162], [-7.704, 0.001, 8.17], [-1.932, 3.348, 8.213], [-5.777, 3.343, 8.222], [-11.54, -0.026, 8.33], [-9.632, 3.305, 8.317], [-3.855, 0.017, 8.356], [-13.402, 3.314, 10.482], [-7.753, -0.015, 10.491], [-1.988, 3.346, 10.565], [-5.751, 3.334, 10.575], [-9.692, 3.209, 10.708], [-11.5, -0.123, 10.733], [-3.866, -0.054, 10.801], [-1.846, 1.111, 11.271], [-7.743, 4.424, 11.24], [-0.002, 4.427, 11.257], [-5.866, 1.118, 11.349], [-3.873, 4.368, 11.53], [-9.577, 0.989, 11.585], [-11.595, -2.352, 11.614], [-0.976, 1.754, 13.368], [-6.558, 1.716, 13.493], [-7.539, -1.672, 13.502], [-0.057, 4.981, 13.58], [-8.771, 0.503, 14.112], [-12.329, -2.814, 14.19], [-3.756, 3.383, 14.705], [-10.13, 2.67, 14.666], [-3.764, -0.1, 14.66], [-11.044, -0.6, 14.726], [-2.128, 1.628, 15.534], [-9.012, -1.872, 15.532], [-1.874, 5.008, 15.379], [-5.322, 1.593, 15.845], [-12.07, 1.51, 15.974], [-5.299, 4.995, 16.073], [-0.221, 0.094, 16.45], [-7.344, -0.039, 16.382], [-7.119, 3.27, 16.451], [-0.588, 3.32, 16.688], [-10.532, 1.586, 18.136], [-3.777, 4.98, 18.158], [-10.491, -1.735, 18.14], [-3.755, 1.622, 18.054], [-12.493, 0.032, 18.643], [-5.748, 3.305, 18.471], [-12.438, 3.207, 18.63], [-5.79, -0.042, 18.367], [-2.729, 3.265, 19.845], [-9.356, 3.276, 19.809], [-2.74, -0.001, 19.86], [-9.349, -0.059, 19.815], [-0.638, 4.988, 19.654], [-7.316, -1.702, 19.535], [-0.537, 1.606, 19.725], [-7.269, 1.615, 19.607], [-11.479, -0.043, 21.546], [-4.807, 3.307, 21.636], [-11.487, 3.286, 21.538], [-4.796, -0.056, 21.665], [-9.912, 1.643, 22.752], [-3.24, 4.928, 22.903], [-9.928, -1.728, 22.808], [-3.233, 1.654, 22.818], [-13.183, 1.629, 22.807], [-6.449, 4.938, 22.994], [-13.222, -1.716, 22.76], [-6.464, 1.635, 22.872]]}, "structure_relaxed_in_r2scan": {"lattice_angstrom": [[0.0, 6.662, 0.0], [-13.463, -3.331, 0.0], [-0.805, -0.097, 39.191]], "species": ["Se", "Se", "Se", "Se", "Se", "Se", "Se", "Se", "Se", "Se", "Se", "Se", "Ti", "Ti", "Ti", "Ti", "Ti", "Ti", "Si", "Si", "Si", "Si", "Si", "Si", "Si", "Si", "Si", "Si", "Si", "Si", "Si", "Si", "Si", "Si", "Si", "Si", "Si", "Si", "Si", "Si", "Si", "Si", "Si", "Si", "Si", "Si", "Si", "Si", "Si", "Si", "Si", "Si", "Si", "Si", "Si", "Si", "Si", "Si", "Si", "Si", "Si", "Si", "Si", "Si", "Si", "Si", "Si", "Si", "Si", "Si", "Si", "Si", "Si", "Si", "Si", "Si", "Si", "Si", "Si", "Si", "Si", "Si", "Si", "Si", "Si", "Si", "Si", "Si", "Si", "Si", "Si", "Si", "Si", "Si", "Si", "Si", "Si", "Si", "Si", "Si", "Si", "Si", "Si", "Si", "Si", "Si", "Si", "Si", "Si", "Si", "Si", "Si", "Si", "Si", "Si", "Si", "Si", "Si", "Si", "Si", "Si", "Si", "Si", "Si", "Si", "Si", "Si", "Si", "Si", "Si", "Se", "Se", "Se", "Se", "Ti", "Ti", "Se", "Se", "Se", "Se", "Ti", "Ti", "Ti", "Ti", "Ti", "Ti", "Se", "Se", "Se", "Se", "Se", "Se", "Se", "Se", "Ti", "Ti", "Ti", "Ti", "Ti", "Ti", "Ti", "Ti", "Se", "Se", "Se", "Se", "Se", "Se", "Se", "Se", "Ti", "Ti", "Ti", "Ti", "Ti", "Ti", "Ti", "Ti"], "cartesian_positions_angstrom": [[-0.855, 0.032, -17.107], [-0.775, 3.398, -17.168], [-7.473, 0.017, -17.117], [-7.394, 3.403, -17.175], [-0.728, 1.714, -14.421], [-10.743, 1.706, -14.547], [-7.428, 1.722, -14.393], [-4.06, 1.721, -14.433], [-0.622, 5.068, -14.365], [-10.835, -1.579, -14.554], [-7.432, -1.611, -14.26], [-4.048, 5.06, -14.27], [-12.421, 3.416, -13.597], [-12.446, 0.052, -13.566], [-5.744, 0.114, -13.473], [-5.749, 3.306, -13.292], [-2.29, 3.411, -13.273], [-9.214, 3.422, -13.336], [-11.506, 2.247, -11.448], [0.007, 2.249, -11.436], [-1.966, 5.46, -11.499], [-9.576, -1.198, -11.526], [-3.902, 2.278, -11.374], [-7.643, 2.287, -11.382], [-5.767, -1.163, -11.27], [-11.476, -0.03, -10.665], [-0.044, 6.626, -10.689], [-7.723, 0.007, -10.675], [-3.817, 0.0, -10.659], [-9.592, 3.339, -10.518], [-1.934, 3.323, -10.517], [-5.77, 3.334, -10.446], [-11.517, 0.008, -8.288], [-13.474, 3.336, -8.304], [-7.695, 0.02, -8.294], [-3.84, 0.019, -8.283], [-1.91, 3.319, -8.185], [-9.623, 3.322, -8.185], [-5.768, 3.336, -8.129], [-11.558, -2.213, -7.48], [-13.438, 1.12, -7.48], [-9.609, 1.094, -7.456], [-1.92, 1.09, -7.459], [-5.769, 1.089, -7.458], [-3.829, 4.466, -7.456], [-7.705, 4.47, -7.456], [-7.693, 4.442, -5.104], [-3.846, 4.442, -5.104], [-5.77, 1.11, -5.104], [0.0, 4.442, -5.104], [-1.923, 1.11, -5.104], [-9.616, 1.11, -5.104], [-11.539, -2.221, -5.104], [-5.77, -1.11, -4.318], [-1.923, 5.552, -4.318], [-3.846, 2.221, -4.318], [-11.539, 2.221, -4.318], [0.0, 2.221, -4.318], [-7.693, 2.221, -4.318], [-9.616, -1.11, -4.318], [-5.77, -1.11, -1.963], [-1.923, 5.552, -1.963], [-3.846, 2.221, -1.963], [-11.539, 2.221, -1.963], [0.0, 2.221, -1.963], [-7.693, 2.221, -1.963], [-9.616, -1.11, -1.963], [-3.846, 0.0, -1.178], [0.0, 6.662, -1.178], [-1.923, 3.331, -1.178], [-9.616, 3.331, -1.178], [-11.539, 0.0, -1.178], [-5.77, 3.331, -1.178], [-7.693, 0.0, -1.178], [-3.846, 0.0, 1.178], [0.0, 6.662, 1.178], [-1.923, 3.331, 1.178], [-9.616, 3.331, 1.178], [-11.539, 0.0, 1.178], [-5.77, 3.331, 1.178], [-7.693, 0.0, 1.178], [-1.923, 1.11, 1.963], [-11.539, -2.221, 1.963], [0.0, 4.442, 1.963], [-7.693, 4.442, 1.963], [-9.616, 1.11, 1.963], [-3.846, 4.442, 1.963], [-5.77, 1.11, 1.963], [-1.923, 1.11, 4.318], [-11.539, -2.221, 4.318], [0.0, 4.442, 4.318], [-7.693, 4.442, 4.318], [-9.616, 1.11, 4.318], [-3.846, 4.442, 4.318], [-5.77, 1.11, 4.318], [0.0, 2.221, 5.104], [-9.616, -1.11, 5.104], [-11.539, 2.221, 5.104], [-5.77, -1.11, 5.104], [-7.693, 2.221, 5.104], [-1.923, 5.552, 5.104], [-3.846, 2.221, 5.104], [-13.448, -1.094, 7.459], [-7.708, 2.24, 7.454], [-1.947, 5.576, 7.46], [-5.748, -1.089, 7.463], [-11.519, 2.189, 7.468], [-3.849, 2.22, 7.47], [-9.637, -1.137, 7.475], [-13.452, 3.325, 8.16], [-7.699, 0.003, 8.162], [-1.923, 3.352, 8.207], [-5.771, 3.348, 8.216], [-11.535, -0.022, 8.332], [-9.626, 3.306, 8.322], [-3.846, 0.019, 8.351], [-13.396, 3.318, 10.482], [-7.751, -0.011, 10.481], [-1.987, 3.357, 10.56], [-5.747, 3.335, 10.568], [-9.689, 3.2, 10.717], [-11.486, -0.121, 10.737], [-3.862, -0.059, 10.796], [-1.847, 1.117, 11.246], [-7.74, 4.419, 11.207], [0.007, 4.423, 11.235], [-5.858, 1.115, 11.326], [-3.872, 4.369, 11.532], [-9.562, 0.981, 11.599], [-11.59, -2.351, 11.604], [-0.966, 1.756, 13.353], [-6.545, 1.742, 13.471], [-7.582, -1.628, 13.463], [-0.017, 5.022, 13.569], [-8.741, 0.554, 14.138], [-12.283, -2.756, 14.183], [-3.735, 3.359, 14.731], [-10.146, 2.68, 14.667], [-3.764, -0.128, 14.684], [-11.021, -0.594, 14.728], [-2.122, 1.587, 15.517], [-8.974, -1.862, 15.527], [-1.825, 5.012, 15.333], [-5.318, 1.569, 15.835], [-12.104, 1.443, 16.008], [-5.323, 4.98, 16.081], [-0.188, 0.087, 16.452], [-7.326, -0.048, 16.418], [-7.112, 3.253, 16.444], [-0.678, 3.314, 16.749], [-10.495, 1.566, 18.111], [-3.766, 4.968, 18.15], [-10.514, -1.741, 18.134], [-3.773, 1.615, 18.04], [-12.483, 0.054, 18.632], [-5.757, 3.312, 18.487], [-12.412, 3.176, 18.612], [-5.789, -0.072, 18.405], [-2.771, 3.242, 19.855], [-9.359, 3.273, 19.805], [-2.764, 0.009, 19.856], [-9.366, -0.078, 19.82], [-0.614, 4.988, 19.706], [-7.328, -1.709, 19.538], [-0.513, 1.591, 19.748], [-7.27, 1.599, 19.608], [-11.479, -0.054, 21.483], [-4.854, 3.305, 21.579], [-11.494, 3.277, 21.455], [-4.808, -0.065, 21.628], [-9.918, 1.676, 22.716], [-3.266, 4.88, 22.903], [-9.938, -1.785, 22.78], [-3.263, 1.685, 22.786], [-13.224, 1.631, 22.713], [-6.486, 4.929, 22.989], [-13.27, -1.735, 22.665], [-6.5, 1.619, 22.851]]}}, {"contact_face": "(102)", "contact_strains_percent": [-4.2, -6.2], "area_angstrom2": 89.7, "formula": "Se40Si112Ti34", "electron_barrier_eV": 0.55, "hole_barrier_eV": 0.56, "interface_energy_J_per_m2": 1.06, "k_mesh": [4, 2, 1], "largest_force_eV_per_angstrom": 0.083, "relaxation_settled": true, "thickest_mixed_layer_angstrom": 0.0, "contact_atoms": 74, "contact_atoms_over_3.6_angstrom_from_the_semiconductors": 52, "structure_from_the_learned_potential": {"lattice_angstrom": [[0.0, 6.662, 0.0], [-13.463, -3.331, 0.0], [-0.328, 0.613, 39.745]], "species": ["Se", "Se", "Ti", "Ti", "Se", "Se", "Ti", "Ti", "Ti", "Ti", "Se", "Ti", "Se", "Ti", "Se", "Ti", "Se", "Se", "Se", "Se", "Se", "Si", "Si", "Si", "Si", "Si", "Si", "Si", "Si", "Si", "Si", "Si", "Si", "Si", "Si", "Si", "Si", "Si", "Si", "Si", "Si", "Si", "Si", "Si", "Si", "Si", "Si", "Si", "Si", "Si", "Si", "Si", "Si", "Si", "Si", "Si", "Si", "Si", "Si", "Si", "Si", "Si", "Si", "Si", "Si", "Si", "Si", "Si", "Si", "Si", "Si", "Si", "Si", "Si", "Si", "Si", "Si", "Si", "Si", "Si", "Si", "Si", "Si", "Si", "Si", "Si", "Si", "Si", "Si", "Si", "Si", "Si", "Si", "Si", "Si", "Si", "Si", "Si", "Si", "Si", "Si", "Si", "Si", "Si", "Si", "Si", "Si", "Si", "Si", "Si", "Si", "Si", "Si", "Si", "Si", "Si", "Si", "Si", "Si", "Si", "Si", "Si", "Si", "Si", "Si", "Si", "Si", "Si", "Si", "Si", "Si", "Si", "Si", "Se", "Se", "Se", "Se", "Ti", "Se", "Se", "Ti", "Se", "Ti", "Se", "Ti", "Ti", "Ti", "Ti", "Se", "Se", "Ti", "Ti", "Se", "Se", "Se", "Se", "Se", "Se", "Ti", "Ti", "Ti", "Ti", "Ti", "Ti", "Ti", "Ti", "Se", "Se", "Se", "Se", "Se", "Se", "Se", "Se", "Ti", "Ti", "Ti", "Ti", "Ti", "Ti", "Ti", "Ti", "Se", "Se", "Se", "Se"], "cartesian_positions_angstrom": [[-3.678, 5.168, -16.834], [-3.656, 1.824, -16.781], [-5.533, 3.502, -16.605], [-5.537, 0.165, -16.572], [-10.817, 0.125, -16.473], [-10.816, 3.512, -16.504], [-8.49, 0.224, -15.523], [-8.463, 3.472, -15.501], [-1.496, 5.195, -15.392], [-1.421, 1.737, -15.201], [-12.764, 1.728, -14.537], [-4.438, 5.183, -14.332], [-6.201, 3.474, -14.204], [-4.299, 1.816, -14.256], [-6.246, 0.243, -14.182], [-11.116, 3.343, -13.821], [-9.396, -1.418, -13.732], [-2.486, 3.529, -13.82], [-9.055, 1.882, -13.61], [-12.929, -1.464, -13.617], [-2.459, 0.019, -13.575], [-5.556, -1.217, -11.592], [-3.976, 2.114, -11.526], [-11.549, 2.325, -11.463], [-7.798, 2.162, -11.386], [-9.499, -1.158, -11.349], [-13.418, -1.093, -11.339], [-1.968, 5.697, -11.233], [-7.516, -0.08, -10.721], [-2.012, 3.33, -10.77], [-11.465, 0.069, -10.688], [-5.804, 3.296, -10.671], [-9.648, 3.305, -10.51], [-13.434, -3.3, -10.528], [-3.914, 0.028, -10.463], [-7.657, -0.015, -8.317], [-1.917, 3.339, -8.34], [-11.51, 0.017, -8.296], [-5.784, 3.316, -8.292], [-9.6, 3.342, -8.178], [-13.464, 3.339, -8.19], [-3.858, -0.004, -8.152], [-9.583, 1.097, -7.476], [-13.456, 1.098, -7.477], [-3.847, 4.414, -7.472], [-7.667, 4.451, -7.456], [-11.532, -2.197, -7.454], [-1.926, 1.136, -7.456], [-5.783, 1.118, -7.448], [-7.693, 4.442, -5.104], [-3.846, 4.442, -5.104], [-5.77, 1.11, -5.104], [0.0, 4.442, -5.104], [-1.923, 1.11, -5.104], [-9.616, 1.11, -5.104], [-11.539, -2.221, -5.104], [-5.77, -1.11, -4.318], [-1.923, 5.552, -4.318], [-3.846, 2.221, -4.318], [-11.539, 2.221, -4.318], [0.0, 2.221, -4.318], [-7.693, 2.221, -4.318], [-9.616, -1.11, -4.318], [-5.77, -1.11, -1.963], [-1.923, 5.552, -1.963], [-3.846, 2.221, -1.963], [-11.539, 2.221, -1.963], [0.0, 2.221, -1.963], [-7.693, 2.221, -1.963], [-9.616, -1.11, -1.963], [-3.846, 0.0, -1.178], [0.0, 6.662, -1.178], [-1.923, 3.331, -1.178], [-9.616, 3.331, -1.178], [-11.539, 0.0, -1.178], [-5.77, 3.331, -1.178], [-7.693, 0.0, -1.178], [-3.846, 0.0, 1.178], [0.0, 6.662, 1.178], [-1.923, 3.331, 1.178], [-9.616, 3.331, 1.178], [-11.539, 0.0, 1.178], [-5.77, 3.331, 1.178], [-7.693, 0.0, 1.178], [-1.923, 1.11, 1.963], [-11.539, -2.221, 1.963], [0.0, 4.442, 1.963], [-7.693, 4.442, 1.963], [-9.616, 1.11, 1.963], [-3.846, 4.442, 1.963], [-5.77, 1.11, 1.963], [-1.923, 1.11, 4.318], [-11.539, -2.221, 4.318], [0.0, 4.442, 4.318], [-7.693, 4.442, 4.318], [-9.616, 1.11, 4.318], [-3.846, 4.442, 4.318], [-5.77, 1.11, 4.318], [0.0, 2.221, 5.104], [-9.616, -1.11, 5.104], [-11.539, 2.221, 5.104], [-5.77, -1.11, 5.104], [-7.693, 2.221, 5.104], [-1.923, 5.552, 5.104], [-3.846, 2.221, 5.104], [-5.782, -1.079, 7.446], [-9.599, -1.1, 7.45], [-3.832, 2.226, 7.47], [-7.703, 2.228, 7.467], [-11.581, 2.207, 7.466], [-13.475, -1.149, 7.465], [-1.937, 5.525, 7.472], [-5.77, 3.366, 8.201], [-9.654, 3.336, 8.194], [-3.854, -0.001, 8.238], [-11.543, -0.036, 8.204], [-7.689, 0.018, 8.301], [-1.898, 3.31, 8.303], [-0.042, 6.633, 8.313], [-5.689, 3.441, 10.538], [-9.655, 3.346, 10.539], [-3.831, -0.052, 10.594], [-11.484, -0.002, 10.542], [-7.694, 0.078, 10.694], [-1.898, 3.241, 10.687], [-0.132, 6.628, 10.716], [-5.708, 1.227, 11.253], [-7.714, 4.451, 11.302], [-11.632, -2.244, 11.33], [-9.638, 1.165, 11.42], [-13.374, 1.038, 11.406], [-3.75, 4.421, 11.521], [-2.065, 1.061, 11.614], [-5.245, 2.268, 13.584], [-8.237, 4.106, 13.566], [-5.282, -0.868, 13.7], [-12.171, 0.853, 13.63], [-10.088, 2.288, 13.71], [-11.762, -2.438, 13.726], [-1.537, 5.734, 14.158], [-3.443, 4.092, 14.24], [-1.492, 2.503, 14.186], [-3.292, 0.78, 14.34], [-8.465, 0.664, 14.529], [-6.294, 4.019, 15.163], [-6.25, 0.769, 15.354], [-12.745, 2.449, 15.502], [-12.719, -0.842, 15.523], [-10.362, 2.463, 16.436], [-10.401, -0.926, 16.488], [-2.216, 5.778, 16.563], [-2.211, 2.436, 16.568], [-4.092, 4.101, 16.756], [-4.076, 0.774, 16.816], [-6.774, -0.958, 17.158], [-6.796, 2.46, 17.172], [-0.379, 0.789, 17.136], [-0.384, 4.122, 17.172], [-8.687, 4.106, 17.436], [-8.645, 0.742, 17.313], [-11.556, -2.591, 18.025], [-11.53, 0.798, 17.982], [-4.64, 2.452, 18.799], [-4.639, -0.913, 18.791], [-7.599, 2.441, 19.554], [-7.598, -0.903, 19.537], [-2.237, 2.442, 19.375], [-2.242, 5.771, 19.402], [-9.462, 0.773, 19.742], [-9.479, 4.094, 19.802], [-12.056, -0.886, 19.917], [-12.072, 2.428, 19.972], [-5.842, 0.768, 20.334], [-5.846, 4.104, 20.356], [-0.468, 0.779, 20.154], [-0.475, 4.097, 20.177], [-3.444, 0.794, 20.93], [-3.442, 4.085, 20.934], [-10.001, 2.404, 21.731], [-9.974, -0.871, 21.69], [-12.886, 2.412, 22.41], [-12.839, -0.88, 22.282], [-7.691, 2.451, 22.56], [-7.704, -0.87, 22.617], [-1.298, 4.05, 22.556], [-1.271, 0.807, 22.53]]}, "structure_relaxed_in_r2scan": {"lattice_angstrom": [[0.0, 6.662, 0.0], [-13.463, -3.331, 0.0], [-0.307, 0.614, 39.707]], "species": ["Se", "Se", "Ti", "Ti", "Se", "Se", "Ti", "Ti", "Ti", "Ti", "Se", "Ti", "Se", "Ti", "Se", "Ti", "Se", "Se", "Se", "Se", "Se", "Si", "Si", "Si", "Si", "Si", "Si", "Si", "Si", "Si", "Si", "Si", "Si", "Si", "Si", "Si", "Si", "Si", "Si", "Si", "Si", "Si", "Si", "Si", "Si", "Si", "Si", "Si", "Si", "Si", "Si", "Si", "Si", "Si", "Si", "Si", "Si", "Si", "Si", "Si", "Si", "Si", "Si", "Si", "Si", "Si", "Si", "Si", "Si", "Si", "Si", "Si", "Si", "Si", "Si", "Si", "Si", "Si", "Si", "Si", "Si", "Si", "Si", "Si", "Si", "Si", "Si", "Si", "Si", "Si", "Si", "Si", "Si", "Si", "Si", "Si", "Si", "Si", "Si", "Si", "Si", "Si", "Si", "Si", "Si", "Si", "Si", "Si", "Si", "Si", "Si", "Si", "Si", "Si", "Si", "Si", "Si", "Si", "Si", "Si", "Si", "Si", "Si", "Si", "Si", "Si", "Si", "Si", "Si", "Si", "Si", "Si", "Si", "Se", "Se", "Se", "Se", "Ti", "Se", "Se", "Ti", "Se", "Ti", "Se", "Ti", "Ti", "Ti", "Ti", "Se", "Se", "Ti", "Ti", "Se", "Se", "Se", "Se", "Se", "Se", "Ti", "Ti", "Ti", "Ti", "Ti", "Ti", "Ti", "Ti", "Se", "Se", "Se", "Se", "Se", "Se", "Se", "Se", "Ti", "Ti", "Ti", "Ti", "Ti", "Ti", "Ti", "Ti", "Se", "Se", "Se", "Se"], "cartesian_positions_angstrom": [[-3.711, 5.172, -16.759], [-3.666, 1.831, -16.737], [-5.546, 3.508, -16.592], [-5.55, 0.181, -16.597], [-10.835, 0.133, -16.459], [-10.819, 3.523, -16.48], [-8.518, 0.249, -15.556], [-8.482, 3.464, -15.522], [-1.506, 5.181, -15.374], [-1.408, 1.736, -15.196], [-12.771, 1.729, -14.491], [-4.453, 5.202, -14.257], [-6.21, 3.473, -14.213], [-4.279, 1.792, -14.226], [-6.268, 0.232, -14.23], [-11.103, 3.362, -13.808], [-9.401, -1.406, -13.733], [-2.481, 3.512, -13.802], [-9.056, 1.889, -13.573], [-12.917, -1.459, -13.6], [-2.447, 0.026, -13.54], [-5.531, -1.216, -11.582], [-3.97, 2.114, -11.5], [-11.548, 2.314, -11.457], [-7.792, 2.162, -11.358], [-9.503, -1.147, -11.34], [-13.43, -1.094, -11.324], [-1.973, 5.695, -11.194], [-7.496, -0.094, -10.728], [-2.018, 3.333, -10.763], [-11.475, 0.067, -10.685], [-5.796, 3.31, -10.666], [-9.654, 3.307, -10.51], [-13.43, -3.305, -10.527], [-3.916, 0.023, -10.441], [-7.657, -0.013, -8.321], [-1.924, 3.346, -8.331], [-11.513, 0.02, -8.294], [-5.8, 3.315, -8.29], [-9.604, 3.343, -8.176], [-13.467, 3.338, -8.188], [-3.854, 0.004, -8.137], [-9.583, 1.095, -7.479], [-13.46, 1.098, -7.48], [-3.856, 4.415, -7.475], [-7.674, 4.453, -7.457], [-11.536, -2.199, -7.457], [-1.924, 1.139, -7.452], [-5.787, 1.118, -7.446], [-7.693, 4.442, -5.104], [-3.846, 4.442, -5.104], [-5.77, 1.11, -5.104], [0.0, 4.442, -5.104], [-1.923, 1.11, -5.104], [-9.616, 1.11, -5.104], [-11.539, -2.221, -5.104], [-5.77, -1.11, -4.318], [-1.923, 5.552, -4.318], [-3.846, 2.221, -4.318], [-11.539, 2.221, -4.318], [0.0, 2.221, -4.318], [-7.693, 2.221, -4.318], [-9.616, -1.11, -4.318], [-5.77, -1.11, -1.963], [-1.923, 5.552, -1.963], [-3.846, 2.221, -1.963], [-11.539, 2.221, -1.963], [0.0, 2.221, -1.963], [-7.693, 2.221, -1.963], [-9.616, -1.11, -1.963], [-3.846, 0.0, -1.178], [0.0, 6.662, -1.178], [-1.923, 3.331, -1.178], [-9.616, 3.331, -1.178], [-11.539, 0.0, -1.178], [-5.77, 3.331, -1.178], [-7.693, 0.0, -1.178], [-3.846, 0.0, 1.178], [0.0, 6.662, 1.178], [-1.923, 3.331, 1.178], [-9.616, 3.331, 1.178], [-11.539, 0.0, 1.178], [-5.77, 3.331, 1.178], [-7.693, 0.0, 1.178], [-1.923, 1.11, 1.963], [-11.539, -2.221, 1.963], [0.0, 4.442, 1.963], [-7.693, 4.442, 1.963], [-9.616, 1.11, 1.963], [-3.846, 4.442, 1.963], [-5.77, 1.11, 1.963], [-1.923, 1.11, 4.318], [-11.539, -2.221, 4.318], [0.0, 4.442, 4.318], [-7.693, 4.442, 4.318], [-9.616, 1.11, 4.318], [-3.846, 4.442, 4.318], [-5.77, 1.11, 4.318], [0.0, 2.221, 5.104], [-9.616, -1.11, 5.104], [-11.539, 2.221, 5.104], [-5.77, -1.11, 5.104], [-7.693, 2.221, 5.104], [-1.923, 5.552, 5.104], [-3.846, 2.221, 5.104], [-5.792, -1.088, 7.438], [-9.603, -1.102, 7.454], [-3.833, 2.221, 7.473], [-7.705, 2.223, 7.471], [-11.587, 2.207, 7.469], [-13.478, -1.151, 7.466], [-1.938, 5.519, 7.472], [-5.771, 3.36, 8.198], [-9.659, 3.331, 8.198], [-3.869, -0.017, 8.219], [-11.546, -0.04, 8.204], [-7.692, 0.01, 8.296], [-1.896, 3.305, 8.31], [-0.047, 6.629, 8.316], [-5.689, 3.425, 10.536], [-9.657, 3.319, 10.545], [-3.833, -0.066, 10.558], [-11.487, -0.014, 10.549], [-7.703, 0.062, 10.699], [-1.91, 3.219, 10.695], [-0.157, 6.638, 10.72], [-5.71, 1.202, 11.22], [-7.71, 4.43, 11.295], [-11.637, -2.263, 11.331], [-9.644, 1.141, 11.437], [-13.383, 1.036, 11.386], [-3.758, 4.42, 11.499], [-2.104, 1.04, 11.609], [-5.247, 2.287, 13.573], [-8.238, 4.132, 13.563], [-5.277, -0.862, 13.696], [-12.155, 0.867, 13.604], [-10.082, 2.33, 13.702], [-11.763, -2.423, 13.742], [-1.519, 5.754, 14.217], [-3.467, 4.102, 14.226], [-1.473, 2.52, 14.248], [-3.267, 0.808, 14.289], [-8.456, 0.675, 14.497], [-6.292, 4.032, 15.181], [-6.248, 0.771, 15.354], [-12.718, 2.44, 15.537], [-12.69, -0.792, 15.575], [-10.356, 2.479, 16.427], [-10.38, -0.912, 16.482], [-2.206, 5.801, 16.599], [-2.196, 2.45, 16.608], [-4.074, 4.115, 16.738], [-4.048, 0.791, 16.762], [-6.783, -0.942, 17.181], [-6.8, 2.467, 17.186], [-0.352, 0.801, 17.141], [-0.376, 4.145, 17.199], [-8.68, 4.118, 17.419], [-8.629, 0.75, 17.282], [-11.544, -2.577, 18.018], [-11.521, 0.798, 17.971], [-4.628, 2.448, 18.764], [-4.616, -0.881, 18.767], [-7.582, 2.455, 19.565], [-7.586, -0.902, 19.557], [-2.261, 2.447, 19.4], [-2.25, 5.78, 19.413], [-9.426, 0.781, 19.718], [-9.446, 4.102, 19.789], [-12.069, -0.88, 19.916], [-12.088, 2.44, 19.97], [-5.811, 0.779, 20.302], [-5.797, 4.116, 20.305], [-0.466, 0.788, 20.124], [-0.468, 4.099, 20.145], [-3.442, 0.78, 20.937], [-3.435, 4.114, 20.947], [-9.993, 2.403, 21.715], [-9.962, -0.865, 21.673], [-12.88, 2.418, 22.42], [-12.831, -0.881, 22.282], [-7.686, 2.467, 22.515], [-7.703, -0.867, 22.585], [-1.267, 4.055, 22.518], [-1.251, 0.799, 22.496]]}}], "notes_on_the_results": {"notes": ["the search could add or remove atoms at the chemical potentials given, as if from a reservoir, and the interface energy includes what that gained; had the two crystals been their only source, with pure elements left over, the same cells would give 1.81 J/m², or less if those elements reacted in turn"]}, "run_times": ["structure search with the learned potential PET-MAD, 4 runs (97 to 186 atoms): 507 to 1,623 s each on 16 vCPUs (AMD EPYC).", "r²SCAN relaxation in our DFT code, 4 runs (97 to 186 atoms): 71 to 299 s each on 16 vCPUs (AMD EPYC).", "r²SCAN single point in our DFT code (177 atoms): 1,092 s on 16 vCPUs (Intel Xeon).", "r²SCAN single point in our DFT code, 3 runs (97 to 186 atoms): 56 to 170 s each on 16 vCPUs (AMD EPYC)."]}